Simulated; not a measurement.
{"formula": "La5PtAu2", "space_group": "Pbam", "property": "optical response and colour of a metal", "method": {"name": "r²SCAN", "program": "dft", "known_error": "In our tests on 21 metals, its reflectance near 633 nm missed the measured one by 4 percentage points in the median, but by 19 to 28 in copper, TiN and AuAl₂, and in an earlier test by 38 in VN."}, "notes": ["The spectrum is that of independent particles, without local fields or spin–orbit coupling. The free electrons' damping isn't calculated, but taken as 0.1 eV. The transitions between bands are smeared by 0.1 eV, and their lifetimes, which would smooth peaks and dips, are left out.", "A reflectance is a flat surface's at normal incidence, and the colour is that of its mirror reflection in daylight. They and ε are means over polarisations. The film is free-standing and has that mean ε, and the sunlight is AM1.5G. The sphere is far smaller than the wavelength, and a value for a range is a mean over photon energy.", "r²SCAN puts the filled d bands of Au too high, so any transitions from them begin too low, in a true metal by some tenths of an eV. r²SCAN misplaces the f levels of La, so the transitions from or to them are unreliable.", "The lowest plasmon is taken as the first energy at which ε₁ rises through zero with an ε₂ under 2, or under 5 if that zero is sharp. The strongest peak of energy loss can lie far higher. Over 8 eV ε₁ often grazes zero, so the plasmon can be many eV wide, and another zero could have counted. Its energy hasn't been tested against measurement."], "values": {"unscreened_plasma_energy_of_free_electrons_eV": 2.2, "least_unscreened_plasma_energy_over_polarisations_eV": 1.81, "polarisation_of_plasmon_and_onset": "along c", "lowest_plasmon_eV": 11.75, "interband_onset_eV": null, "reflectance_percent": {"450 nm": 55, "550 nm": 65, "633 nm": 68, "650 nm": 68}, "permittivity_at_633_nm": {"ε1": -11, "ε2": 16}, "interband_ε2": {"0.5 eV": 108, "0.75 eV": 64, "1 eV": 43, "1.25 eV": 31, "1.5 eV": 26, "2 eV": 15, "3 eV": 5.5, "5 eV": 7.7}, "plasmonic_quality_−ε1/ε2_at_633_nm": 0.73, "colour_CIELAB": {"L*": 84, "a*": -2, "b*": 9, "C*": 9}, "sunlight_absorbed_by_an_opaque_piece_percent": 34, "daylight_through_a_10_nm_film_percent": 33, "width_of_hyperbolic_range_eV": 0.0, "absorption_of_a_small_sphere_in_water_um2_per_um3": {"400 to 700 nm": 30, "700 to 1350 nm": 4.4}, "mean_interband_ε2_from_800_to_2500_nm": 48}, "structure": {"cell": {"a": 8.422, "b": 12.016, "c": 4.71}, "sites": [["La", "2a", 0, 0, 0], ["La", "4g", 0.1521, 0.2902, 0], ["La", "4h", 0.1846, 0.581, 0.5], ["Pt", "2c", 0, 0.5, 0], ["Au", "4h", 0.0723, 0.8307, 0.5]], "relaxed_in": "r²SCAN", "starting_structure": "a calculated one from the Alexandria database"}, "ground_state": {"method": "r²SCAN", "program": "dft", "energy_above_hull_meV_per_atom": 43, "magnetic_order": "none"}, "notes_on_the_results": {"notes": ["The free electrons' plasma energy is 2.20 eV (1.8 along a, 2.2 along b and 2.5 along c). The plasmon is given for light polarised along c, where the crystal conducts best. That polarisation's ε₁ first rises through zero at 3.22 eV, but with an ε₂ of 4.2 that is too damped to count as a plasmon. With such a loss a zero counts only if its width is under a fifth of its energy, and this one's width is 1.45 eV. The lowest zero that is sharp, or has little loss, is the plasmon at 11.75 eV.", "Up to 8 eV, the mean ε₂ of the transitions between bands has a local peak of 8.6 at 4.3 eV. For light polarised along c, the ε₂ of the transitions between bands is already over 1 at 0.3 eV, the lowest energy that is looked at, so no onset is given. A clear window, in which it stays under 1 just above the plasmon, is looked for only where the plasmon lies under 5 eV.", "At 633 nm, depending on the polarisation, it reflects 68% along a, 66% along b and 69% along c, a contrast of 3 points.", "Between 0.5 and 5 eV, a small sphere of it in water absorbs with its most prominent peak at 3.13 eV, where its cross-section for each volume is 57 μm² per μm³ and ε is −2.8 + 5.3i for the polarisation that absorbs most. The sphere's plasmon needs ε₁ near −3.5 and a small ε₂.", "From 4.29 eV to 5.02 eV, ε₁ is negative for one polarisation and positive for another, and that is the widest of several such stretches. But to count as hyperbolic it has to be larger in size than ε₂ in both, and no such range is 0.05 eV wide. Within that stretch it comes nearest at 4.61 eV, where ε is −1.2 + 6.6i along a, −0.58 + 8.0i along b and 1.4 + 7.5i along c.", "The remaining notes are on the crystal's structure and ground state.", "Started from a learned potential's guess instead, DFT relaxes the crystal into another form, with space group Pbam and 30.41 Å³ per atom, which is 5 meV per atom lower, and which the energy above the hull doesn't count."]}, "run_times": {"this_property": ["r²SCAN single point with independent-particle optics (16 atoms, 120 k-points, 30-point k-mesh for the optics, 372 bands, k·p interpolation between the k-points): 7.3 min on 4 vCPUs (Intel Xeon)."]}}